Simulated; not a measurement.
{"formula": "Sr2Au3P", "space_group": "Pmm2", "property": "orbital make-up of the electronic states", "method": {"name": "r²SCAN, with Löwdin's projections of the states", "program": "our DFT code", "known_error": "In our tests on 61 crystals, our DFT code and VASP agreed within 0.05 eV on a centre and 1 point on a share nine times in ten, but another choice of orbitals often changes a share by 10 to 60% of itself, and typically moves a centre by 0.1 eV, or by 0.3 for an early metal's d and 0.7 for a metal's p."}, "notes": ["Our DFT code projects the states on free atoms' orbitals, made orthogonal by Löwdin's method, and our own script averages over energy, so counts and shares are approximate.", "A shell's centre is the mean energy of the middle 80% of its filled states, over all its element's atoms, and its marks are the means around their 10% and 90% points. Its count includes its share of the bonds, so a formally empty shell has one too.", "Energies are from the Fermi level, and states are counted down to −12 eV, or −17 for P 3p. A shell may have gaps between its marks, so its centre is a mean and needn't be a level. Weight in a distant band can pull a mark far out, and the centre too.", "Densities of states are of both spins, and are converged to about 5%, except beside narrow peaks and in dips. Those at the Fermi level are averaged over about 0.1 eV, so beside a steep edge they take in its tail.", "The empty d shell of Sr is projected on for the shares, and not for the counts.", "The d shell of Sr is wide enough to take in part of the neighbours' states, so its weight at the Fermi level can be too high.", "These states are calculated without spin–orbit coupling, which would split Au 5d."], "caution": "Some of these results are doubtful; see the notes after them.", "values": {"filled_shells": {"Au 5d": {"electrons_per_atom": 9.8, "centre_eV": -4.7, "lower_mark_eV": -5.9, "upper_mark_eV": -3.2}, "P 3p": {"electrons_per_atom": 4.4, "centre_eV": -3.11, "lower_mark_eV": -6.5, "upper_mark_eV": -0.7}}, "states_at_the_fermi_level_per_eV_per_atom": 0.29, "mean_states_per_eV_per_atom_in_ranges_from_the_fermi_level": {"−1.5 to 0 eV": 0.38, "−0.3 to 0 eV": 0.28, "0 to 0.3 eV": 0.34, "0 to 1.5 eV": 0.36}, "shares_at_the_fermi_level_percent": {"Sr 4d": 35, "P 3p": 13, "Au 5d": 8, "the rest": 43}, "states_at_the_fermi_level_per_eV_per_atom_of_its_element": {"Sr 4d": 0.31, "Au 5d": 0.049, "P 3p": 0.23}}, "structure": {"cell": {"a": 4.231, "b": 4.421, "c": 7.903}, "sites": [["Sr", "1a", 0, 0, 0], ["Sr", "1b", 0, 0.5, 0.4911], ["Au", "1c", 0.5, 0, 0.3049], ["Au", "1c", 0.5, 0, 0.6545], ["Au", "1d", 0.5, 0.5, 0.8586], ["P", "1d", 0.5, 0.5, 0.1731]], "relaxed_in": "r²SCAN", "starting_structure": "a calculated one from the Alexandria database"}, "ground_state": {"method": "r²SCAN", "program": "our DFT code", "energy_above_hull_meV_per_atom": 54, "magnetic_order": "none"}, "notes_on_the_results": {"notes": ["Within 1.5 eV of the Fermi level the density of states, per eV and atom and averaged over about 0.1 eV, is highest (0.48) at −1.05 eV. Within 1.5 eV of the Fermi level it is lowest (0.27) at −0.25 eV.", "The rest of the states lies in shells that aren't named, such as most elements' outer s, or in no orbital, as between the atoms. At the Fermi level it is so large that the named shells are a poor description. Most metals' empty p shells aren't projected on, so their neighbours' counts and shares take in part of that weight."]}, "run_times": {"this_property": ["Our DFT code, r²SCAN single point with density of states, 2 runs (6 atoms, 360 k-points, 2,160-point k-mesh for the density of states): 24 to 30 s each on 16 vCPUs (AMD EPYC).", "Of these, the runs added for the analysis of the shells (methods run: r²SCAN) used 8.0 vCPU-minutes.", "Of these, the runs added for the analysis of the Fermi level (methods run: r²SCAN) used 6.4 vCPU-minutes.", "A calculation may also rest on runs that weren't added for it."]}}